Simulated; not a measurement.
{"formula": "Sr2Sc2O5", "space_group": "C2/m", "property": "effective masses", "method": {"name": "r²SCAN without spin–orbit coupling or phonons, as the bare bands' conductivity masses, averaged over each edge's carriers at 300 K", "program": "The DFT code and BoltzTraP2 26.3.1", "known_error": "In our tests against HSE06 with spin–orbit coupling, r²SCAN's mean masses were 8% off for the electrons of 12 semiconductors and 13% off for the holes of nine, which were mostly too light."}, "notes": ["A carrier's mass is the harmonic mean over directions.", "The distance to the next band is the least at one k-point, among the states within 0.1 eV of the edge.", "Coordinates of k are in the reciprocal axes of the conventional cell.", "The remaining notes are on the crystal's structure and ground state.", "The gap in r²SCAN is typically 20 to 30% too narrow, by our tests."], "caution": "Some of these results are doubtful; see the notes after them.", "structure": {"cell": {"a": 11.486, "b": 4.15, "c": 6.101, "beta": 114.1}, "sites": [["Sr", "4i", 0.3861, 0, 0.6888], ["Sc", "4i", 0.1429, 0, 0.8654], ["O", "2a", 0, 0, 0], ["O", "4i", 0.1483, 0, 0.5502], ["O", "4i", 0.3387, 0, 0.0712]], "relaxed_in": "r²SCAN", "starting_structure": "a calculated one from the Alexandria database"}, "values": {"electron_mass_mₑ": 0.93, "electron_masses_by_direction_mₑ": {"at 23° from the normal to the bc plane": 0.73, "at 23° from c": 0.99, "along b": 1.2}, "electron_density_of_states_mass_mₑ": 1.5, "effective_density_of_conduction_states_at_300_K_per_cm3": 4.6e+19, "conduction_bottom_at": "near k = (1, 0.31, 0)", "distance_to_the_next_conduction_band_eV": 1.13, "hole_mass_mₑ": 1.7, "hole_masses_by_direction_mₑ": {"at 4° from c": 0.73, "along b": 3.9, "at 4° from the normal to the bc plane": 7.6}, "hole_density_of_states_mass_mₑ": 2.7, "effective_density_of_valence_states_at_300_K_per_cm3": 1.1e+20, "valence_top_at": "zone-boundary point k = (0, 0, 0.5)", "distance_to_the_next_valence_band_eV": 0.22}, "ground_state": {"method": "r²SCAN", "program": "dft", "energy_above_hull_meV_per_atom": 92, "magnetic_order": "none"}, "notes_on_the_results": {"notes": ["HSE06 puts the conduction bottom at Γ, so the electrons' masses may differ from these."]}, "run_times": {"this_property": ["r²SCAN single point with band energies, 2 runs (9 atoms, 72 k-points): 6 s (bands at 1 k-point) and 15 s (bands at 119 k-points) on 4 vCPUs (AMD EPYC).", "r²SCAN single point with band energies, 4 runs (9 atoms, 72 k-points): from 6 s (bands at 320 k-points) to 9 s (bands at 290 k-points) on 16 vCPUs (AMD EPYC), summing to 30 s.", "BoltzTraP2, band interpolation and Boltzmann transport (9 atoms, 5 bands, 631 irreducible k-points): 12 s on 4 vCPUs (AMD EPYC).", "Together these used 10 vCPU-minutes."]}}